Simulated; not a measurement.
{"title": "The residual resistivity of Ir (fcc) with B between the sites, 2.9 for each 100 of all its sites", "composition, at.%": {"Ir": 97.2, "B": 2.8}, "the perfect crystal": "Ir (fcc), Fm-3m (225)", "series": ["The residual resistivity of Ir (fcc) with B between the sites", "The residual resistivity of Ir (fcc) with defects, about 3 for each 100 of all the crystal's sites", "The residual resistivity of conductors with B between the sites, about 3 for each 100 of all the crystal's sites"], "method": "The Kubo–Greenwood formula, summed by our own script on the levels and velocities of plane-wave PAW DFT in VASP 6.6.1, in r²SCAN, PBEsol and LDA, all on structures that PBEsol relaxed at 520 eV on 2×2×2 k-points. Each method has one self-consistent run on each cell, on 8 other inequivalent k-points, at 400 eV, with a Gaussian smearing of 0.1 eV and the PBE PAW datasets B and Ir. The runs have no spin, and no moments were tried. A periodic cell conducts perfectly by itself, so each one's conductivity, as a mean over directions, was summed with an added scattering rate η of 0.1 to 0.5 eV (a Lorentzian's half width), and fitted to 1/(ρ + aη) + cη. The result is the cells' mean ρ, and the extrapolation is our own. The atoms are at rest, so it leaves out phonons, as well as grain boundaries, surfaces, spin–orbit coupling and localisation beyond the cell.", "structures found by": "Three supercells of different shapes each had 208 Ir sites. In each, 6 B atoms were put at random, but at least 2.45 Å apart, on images of one place. That place is the lowest that the learned potential PET-MAD found for a lone one, by relaxing it from 3 holes and points between neighbours. Each cell was shaken and relaxed on PET-MAD, and PBEsol then relaxed its atoms and its cell. The disorder is frozen in, and wasn't annealed. We didn't calculate whether the crystal would hold so much, or would hold it in this form, so a real film may instead have other defects, clusters or a second phase.", "our tests": "We compared about 680 of our results with about 3 defects for each 100 sites, in PBEsol, with the dilute limit by another method and program, which they needn't match exactly. In hosts with ample carriers, about 530 defects with no spin gave a median of 0.99 times that limit, with four fifths between 0.78 and 1.22 times, and all between 0.3 and 2.5. Another 70 weak scatterers, whose limit is under 5 µΩ·cm, gave 0.8 to 2.3 times, and 34 that were run with spin 0.2 to 1.9. In semimetals and other hosts with few carriers, 46 gave 0.1 to 3.3 times. That leaves out the cases that we call unresolved and ten whose guests lay in another place, and no larger amount was compared. The functionals share these errors, so their spread is no bound on them.", "lab check": "This method narrowly passed its lab check on crystals. r²SCAN (or PBEsol, for three with moments) was off by a factor of 1.32 on average, where our limit for passing is 1.35, against the measured residual resistivities of 21 crystals with 2 to 26% of vacancies or solutes. It gave 0.6 to 1.3 times the measured value, but 3.5 times for one nitride whose perfect crystal is unstable. It put in the right order all ten pairs that differ only in amount, and whose measured values differ by over 20%. None had interstitials or exchanged atoms, and none was of NiAl, TiN, Ru, Mo, Rh or Ir.", "doubts": ["Spin–orbit coupling, which these values lack, raised the resistivity of a lone defect of their sort by 18% in our other runs."], "results": {"r²SCAN": {"the residual resistivity, in µΩ·cm": 5.2, "the same from each cell alone, µΩ·cm": [5.5, 5.3, 4.9], "the same from η of 0.2 to 0.6 eV, µΩ·cm": 5.8, "the same for the perfect crystal, which should give zero, µΩ·cm": 0.1, "states at the Fermi level, per eV and atom": 0.85, "the perfect crystal's states there": 0.81}, "PBEsol": {"the residual resistivity, in µΩ·cm": 5.4, "the same from each cell alone, µΩ·cm": [5.6, 5.3, 5.1], "the same from η of 0.2 to 0.6 eV, µΩ·cm": 6.0, "the same for the perfect crystal, which should give zero, µΩ·cm": 0.1, "states at the Fermi level, per eV and atom": 0.89, "the perfect crystal's states there": 0.84}, "LDA": {"the residual resistivity, in µΩ·cm": 5.3, "the same from each cell alone, µΩ·cm": [5.5, 5.3, 5.1], "the same from η of 0.2 to 0.6 eV, µΩ·cm": 5.9, "the same for the perfect crystal, which should give zero, µΩ·cm": 0.1, "states at the Fermi level, per eV and atom": 0.89, "the perfect crystal's states there": 0.84}}, "the methods' range, as % of their mean": 4, "the resistivity over the number of defects for each 100 of all the sites, µΩ·cm": {"r²SCAN": 1.8, "PBEsol": 1.9, "LDA": 1.8}, "each element's rough share of the states at the Fermi level within the atoms' spheres, in r²SCAN, %": {"Ir": 100, "B": 0}, "the relaxed cells, in PBEsol": {"density, g/cm³": 22.3, "the perfect crystal's density, g/cm³": 22.6, "swelling over the perfect crystal with as many sites, % by volume (unsure by 0.5 points or more)": 1.8, "a guest's mean number of host atoms within 1.25 times its distance from the second nearest": {"Ir": 6.0}, "the largest principal strain of any cell against the perfect crystal, at equal volumes, % (unsure by up to 2 points)": 0.1, "rms move of the atoms from their sites, Å": 0.06, "shortest and typical distance from an atom of the first element to the nearest of the second, Å": {"B–B": [2.77, 4.97], "B–Ir": [2.0, 2.05], "Ir–Ir": [2.59, 2.65]}}, "the first cell": {"vectors, Å": [[3.867, -9.634, 9.634], [3.859, -7.72, -11.57], [13.504, 5.777, 0.008]], "atoms, Å": [["B", 15.43, -1.94, -3.86], ["B", 1.94, -3.84, 3.86], ["B", 7.73, 1.93, 0.0], ["B", 4.0, -9.64, 7.71], ["B", 7.73, -7.71, 1.92], ["B", 13.36, -3.87, 7.73], ["Ir", 17.36, -3.86, -9.64], ["Ir", 17.24, -5.8, -7.7], ["Ir", 17.35, -7.73, -5.78], ["Ir", 15.22, -11.55, -3.87], ["Ir", 17.35, -9.53, -3.84], ["Ir", 19.3, -7.72, -3.84], ["Ir", 15.42, -13.36, -1.92], ["Ir", 17.38, -11.56, -1.78], ["Ir", 19.3, -9.61, -1.88], ["Ir", 11.58, -5.79, -9.5], ["Ir", 13.51, -3.87, -9.61], ["Ir", 15.44, -1.93, -9.61], ["Ir", 9.66, -9.63, -7.71], ["Ir", 11.59, -7.73, -7.7], ["Ir", 13.52, -5.8, -7.7], ["Ir", 15.43, -3.87, -7.7], ["Ir", 9.66, -11.56, -5.77], ["Ir", 11.57, -9.64, -5.78], ["Ir", 13.5, -7.72, -5.78], ["Ir", 15.42, -5.8, -5.77], ["Ir", 17.37, -3.86, -5.77], ["Ir", 9.66, -13.48, -3.85], ["Ir", 11.57, -11.56, -3.85], ["Ir", 13.48, -9.6, -3.85], ["Ir", 15.42, -7.72, -3.85], ["Ir", 17.37, -5.8, -3.84], ["Ir", 9.68, -15.4, -1.92], ["Ir", 11.57, -13.48, -1.93], ["Ir", 13.47, -11.55, -1.91], ["Ir", 15.41, -9.62, -1.91], ["Ir", 17.36, -7.71, -1.9], ["Ir", 15.43, -11.56, 0.02], ["Ir", 17.36, -9.62, 0.02], ["Ir", 19.3, -7.71, 0.01], ["Ir", 5.8, -7.7, -9.64], ["Ir", 7.72, -5.79, -9.62], ["Ir", 9.63, -3.85, -9.61], ["Ir", 5.8, -9.5, -7.71], ["Ir", 7.74, -7.7, -7.7], ["Ir", 9.64, -5.79, -7.7], ["Ir", 11.57, -3.85, -7.7], ["Ir", 13.49, -1.93, -7.71], ["Ir", 15.43, 0.01, -7.71], ["Ir", 5.8, -11.57, -5.65], ["Ir", 7.75, -9.62, -5.77], ["Ir", 9.66, -7.71, -5.77], ["Ir", 11.57, -5.79, -5.78], ["Ir", 13.48, -3.88, -5.79], ["Ir", 15.43, -1.93, -5.91], ["Ir", 7.74, -11.56, -3.85], ["Ir", 9.66, -9.64, -3.85], ["Ir", 11.57, -7.71, -3.85], ["Ir", 13.48, -5.8, -3.85], ["Ir", 15.43, -4.0, -3.85], ["Ir", 7.73, -13.48, -1.91], ["Ir", 9.65, -11.56, -1.93], ["Ir", 11.58, -9.63, -1.93], ["Ir", 13.5, -7.71, -1.92], ["Ir", 15.43, -5.8, -1.91], ["Ir", 17.38, -3.88, -1.91], ["Ir", 7.73, -15.4, 0.01], ["Ir", 9.66, -13.49, 0.0], ["Ir", 11.58, -11.57, 0.0], ["Ir", 13.5, -9.64, 0.0], ["Ir", 15.44, -7.72, 0.01], ["Ir", 17.37, -5.8, 0.01], ["Ir", 13.51, -11.57, 1.93], ["Ir", 15.43, -9.64, 1.93], ["Ir", 17.37, -7.71, 1.92], ["Ir", 3.87, -7.7, -7.71], ["Ir", 5.8, -5.78, -7.71], ["Ir", 7.71, -3.86, -7.71], ["Ir", 5.81, -7.7, -5.78], ["Ir", 7.73, -5.78, -5.78], ["Ir", 9.64, -3.86, -5.78], ["Ir", 11.56, -1.94, -5.79], ["Ir", 13.49, 0.0, -5.8], ["Ir", 5.81, -9.64, -3.85], ["Ir", 7.73, -7.71, -3.85], ["Ir", 9.64, -5.78, -3.86], ["Ir", 11.56, -3.88, -3.86], ["Ir", 13.37, -1.94, -3.86], ["Ir", 15.44, 0.12, -3.85], ["Ir", 5.8, -11.56, -1.93], ["Ir", 7.73, -9.65, -1.94], ["Ir", 9.66, -7.71, -1.94], ["Ir", 11.57, -5.79, -1.93], ["Ir", 13.49, -3.89, -1.91], ["Ir", 15.43, -1.95, -1.8], ["Ir", 7.73, -11.57, -0.02], ["Ir", 9.67, -9.66, -0.02], ["Ir", 11.59, -7.71, -0.02], ["Ir", 13.51, -5.8, 0.0], ["Ir", 15.43, -3.89, 0.01], ["Ir", 7.73, -13.49, 1.92], ["Ir", 9.67, -11.58, 1.93], ["Ir", 11.59, -9.66, 1.92], ["Ir", 13.51, -7.72, 1.92], ["Ir", 15.43, -5.8, 1.92], ["Ir", 17.36, -3.88, 1.93], ["Ir", 13.51, -9.65, 3.85], ["Ir", 15.43, -7.73, 3.84], ["Ir", 17.37, -5.81, 3.84], ["Ir", 3.88, -5.77, -5.8], ["Ir", 5.8, -3.86, -5.79], ["Ir", 7.72, -1.94, -5.79], ["Ir", 3.99, -7.71, -3.86], ["Ir", 5.8, -5.77, -3.86], ["Ir", 7.72, -3.86, -3.86], ["Ir", 9.64, -1.94, -3.86], ["Ir", 11.57, 0.0, -3.86], ["Ir", 13.5, 1.91, -3.87], ["Ir", 5.79, -7.71, -1.93], ["Ir", 7.73, -5.77, -1.94], ["Ir", 9.65, -3.86, -1.94], ["Ir", 11.57, -1.95, -1.92], ["Ir", 13.49, -0.01, -1.92], ["Ir", 5.78, -9.66, -0.02], ["Ir", 7.73, -7.71, -0.14], ["Ir", 9.66, -5.77, -0.02], ["Ir", 11.57, -3.87, 0.0], ["Ir", 13.49, -1.95, 0.01], ["Ir", 15.43, -0.02, 0.0], ["Ir", 5.78, -11.57, 1.92], ["Ir", 7.73, -9.77, 1.92], ["Ir", 9.79, -7.72, 1.92], ["Ir", 11.59, -5.78, 1.92], ["Ir", 13.5, -3.87, 1.92], ["Ir", 15.43, -1.95, 1.91], ["Ir", 7.74, -11.58, 3.86], ["Ir", 9.68, -9.66, 3.86], ["Ir", 11.59, -7.72, 3.85], ["Ir", 13.51, -5.8, 3.84], ["Ir", 15.43, -3.87, 3.84], ["Ir", 13.52, -7.73, 5.75], ["Ir", 15.44, -5.83, 5.74], ["Ir", 17.37, -3.87, 5.66], ["Ir", 5.8, -13.49, 3.83], ["Ir", 3.88, -3.86, -3.86], ["Ir", 5.8, -1.94, -3.86], ["Ir", 7.72, -0.03, -3.87], ["Ir", 3.88, -5.78, -1.92], ["Ir", 5.8, -3.86, -1.94], ["Ir", 7.72, -1.94, -1.95], ["Ir", 9.66, -0.03, -1.95], ["Ir", 11.59, 1.89, -1.94], ["Ir", 13.51, 3.72, -1.93], ["Ir", 3.87, -7.72, -0.01], ["Ir", 5.79, -5.77, -0.02], ["Ir", 7.72, -3.85, -0.02], ["Ir", 9.66, -1.95, 0.0], ["Ir", 11.58, -0.04, 0.0], ["Ir", 13.5, 1.91, 0.01], ["Ir", 5.67, -7.72, 1.92], ["Ir", 7.72, -5.65, 1.92], ["Ir", 9.66, -3.85, 1.92], ["Ir", 11.57, -1.94, 1.92], ["Ir", 13.49, -0.03, 1.92], ["Ir", 5.79, -9.66, 3.86], ["Ir", 7.73, -7.71, 3.98], ["Ir", 9.65, -5.77, 3.86], ["Ir", 11.57, -3.86, 3.84], ["Ir", 13.48, -1.94, 3.85], ["Ir", 15.43, -0.13, 3.85], ["Ir", 5.82, -11.59, 5.76], ["Ir", 7.74, -9.66, 5.76], ["Ir", 9.65, -7.72, 5.77], ["Ir", 11.56, -5.78, 5.76], ["Ir", 13.49, -3.86, 5.66], ["Ir", 15.43, -1.91, 5.77], ["Ir", 11.58, -7.73, 7.57], ["Ir", 13.53, -5.92, 7.69], ["Ir", 15.43, -3.86, 7.72], ["Ir", 1.95, -3.86, -1.92], ["Ir", 3.88, -1.96, -1.93], ["Ir", 5.78, -0.02, -1.94], ["Ir", 3.88, -3.86, -0.01], ["Ir", 5.79, -1.94, 0.0], ["Ir", 7.73, -0.13, 0.0], ["Ir", 9.79, 1.9, 0.01], ["Ir", 11.59, 3.83, 0.04], ["Ir", 3.87, -5.79, 1.91], ["Ir", 5.78, -3.85, 1.91], ["Ir", 7.72, -1.93, 1.94], ["Ir", 9.66, -0.03, 1.95], ["Ir", 11.58, 1.91, 1.94], ["Ir", 3.86, -7.71, 3.85], ["Ir", 5.78, -5.78, 3.86], ["Ir", 7.71, -3.85, 3.86], ["Ir", 9.64, -1.93, 3.86], ["Ir", 11.57, -0.02, 3.86], ["Ir", 5.79, -7.7, 5.78], ["Ir", 7.71, -5.77, 5.79], ["Ir", 9.62, -3.84, 5.75], ["Ir", 11.55, -1.91, 5.77], ["Ir", 5.99, -9.65, 7.7], ["Ir", 7.73, -7.69, 7.7], ["Ir", 9.62, -5.78, 7.69], ["Ir", 1.95, -1.92, 0.01], ["Ir", 3.88, -0.01, 0.02], ["Ir", 5.66, 1.93, 0.01], ["Ir", 1.93, -3.86, 1.8], ["Ir", 3.88, -1.91, 1.92], ["Ir", 5.79, -0.01, 1.94], ["Ir", 3.99, -3.84, 3.86], ["Ir", 3.88, -5.79, 5.78], ["Ir", 3.87, -7.58, 7.72], ["Ir", 3.87, -7.7, -11.44]]}, "run_times": ["relaxations with the learned potential PET-MAD, and not DFT, 5 runs (59 to 214 atoms): 31 to 44 s each on 4 vCPUs (AMD EPYC).", "PBEsol relaxation, in VASP, 4 runs (208 to 214 atoms): 2,159 to 6,223 s each on 32 vCPUs (AMD EPYC).", "r²SCAN single point with optical matrix elements, in VASP, 6 runs (208 to 214 atoms): 3,847 to 7,420 s each on 32 vCPUs (AMD EPYC).", "PBEsol single point with optical matrix elements, in VASP, 6 runs (208 to 214 atoms): 3,660 to 6,139 s each on 32 vCPUs (AMD EPYC).", "LDA single point with optical matrix elements, in VASP, 6 runs (208 to 214 atoms): 3,058 to 5,087 s each on 32 vCPUs (AMD EPYC, Intel Xeon)."]}